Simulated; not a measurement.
{"series": "Crystals in I4mm with 1 La, 1+2 Si and 1 X in the primitive cell: Hall coefficients", "what_changes": "the element X, and at times its site or the structure's type", "about": "These values are gathered from the members' own records, and the series may have further members that aren't given here. A pair of members is compared in the methods that have both. The methods disagree on it if two put it in opposite orders, each by more than any stated margin, and it's otherwise too close to tell if one is within that margin. Signs are counted likewise. A percentage is null where the mean size is within the margin. Agreement between methods doesn't show that they're right.", "quantities": [{"quantity": "the mean weak-field Hall coefficient at 295 K, for equal mean free paths, in 1e-10 m³/C", "methods_and_checks": ["Plane-wave PAW DFT, on perfect crystals at zero pressure, some of which may really be disordered, or stable only at another pressure or temperature. The main method is r²SCAN. Every method takes the main one's 0 K lattice. The transport is semiclassical, and the scattering isn't calculated: all states are assumed to have equal paths. The mean is a third of the Hall tensor's trace, and is negative for electrons. Our Hall coefficients missed their lab check, which was fixed beforehand for equal paths. In 15 nonmagnetic compounds at room temperature, two of them silicides and none an aluminide, the main method's differed from the measured ones by a median 59%, with one sign wrong, and 5 of 14 elements' signs were wrong too. For equal times the compounds' differed by 57%, with no sign wrong. With the phonons' own scattering they differed by 39%, with no sign wrong, in the 14 that gave a value. Most of the measurements are of films or were read off figures, and three doubtful ones were left out. Other studies of three of our worst misses, which we looked for only afterwards, differ from those used by up to tenfold and lie nearer to ours, so these figures may overstate our errors up to twofold."], "members": [{"member": "LaCoSi3 (I4mm)", "note": "In r²SCAN its bands' parts of the mean Hall coefficient for equal paths nearly cancel, so unequal scattering could change even its sign.", "r²SCAN": 0.76, "PBEsol": 0.689, "LAK": 0.952, "HSE06": 0.252, "r²SCAN with spin–orbit coupling": 0.756}, {"member": "LaRuSi3 (I4mm)", "note": "In r²SCAN its bands' parts of the mean Hall coefficient for equal paths nearly cancel, so unequal scattering could change even its sign.", "r²SCAN": 1.3, "PBEsol": 1.25, "LAK": 1.47, "HSE06": 1.3, "r²SCAN with spin–orbit coupling": 1.36}, {"member": "LaRhSi3 (I4mm)", "note": "In r²SCAN its bands' parts of the mean Hall coefficient for equal paths nearly cancel, so unequal scattering could change even its sign.", "r²SCAN": 1.04, "PBEsol": 1.28, "LAK": 1.02, "HSE06": 0.913, "r²SCAN with spin–orbit coupling": 1.08}, {"member": "LaOsSi3 (I4mm)", "r²SCAN": 1.37, "PBEsol": 1.28, "LAK": 1.5, "HSE06": 1.33, "r²SCAN with spin–orbit coupling": 1.49}, {"member": "LaIrSi3 (I4mm)", "note": "In r²SCAN its bands' parts of the mean Hall coefficient for equal paths nearly cancel, so unequal scattering could change even its sign.", "r²SCAN": 1.66, "PBEsol": 1.35, "LAK": 1.66, "HSE06": 1.34, "r²SCAN with spin–orbit coupling": 0.865}], "agreement": {"margin": 0.05, "all methods": {"on_each_member's_sign": {"agree": 5, "disagree": 0}, "on_each_pair's_order": {"agree": 4, "disagree": 3, "too_close_to_tell": 3}}, "PBEsol against r²SCAN": {"on_each_member's_sign": {"agree": 5, "disagree": 0}, "on_each_pair's_order": {"agree": 7, "disagree": 0, "too_close_to_tell": 3}, "mean_difference": -0.0562, "mean_absolute_difference_as_percent_of_the_mean_size": 12.4, "mean_absolute_difference_in_changes_between_members_as_percent_of_their_mean_size": 53.5}, "LAK against r²SCAN": {"on_each_member's_sign": {"agree": 5, "disagree": 0}, "on_each_pair's_order": {"agree": 9, "disagree": 0, "too_close_to_tell": 1}, "mean_difference": 0.0944, "mean_absolute_difference_as_percent_of_the_mean_size": 8.4, "mean_absolute_difference_in_changes_between_members_as_percent_of_their_mean_size": 27.9}, "HSE06 against r²SCAN": {"on_each_member's_sign": {"agree": 5, "disagree": 0}, "on_each_pair's_order": {"agree": 7, "disagree": 0, "too_close_to_tell": 3}, "mean_difference": -0.199, "mean_absolute_difference_as_percent_of_the_mean_size": 16.2, "mean_absolute_difference_in_changes_between_members_as_percent_of_their_mean_size": 60.8}, "r²SCAN with spin–orbit coupling against r²SCAN": {"on_each_member's_sign": {"agree": 5, "disagree": 0}, "on_each_pair's_order": {"agree": 7, "disagree": 3}, "mean_difference": -0.116, "mean_absolute_difference_as_percent_of_the_mean_size": 16.6, "mean_absolute_difference_in_changes_between_members_as_percent_of_their_mean_size": 88.9}}}, {"quantity": "the mean weak-field Hall coefficient at 295 K, for equal relaxation times, in 1e-10 m³/C", "methods_and_checks": ["Plane-wave PAW DFT, on perfect crystals at zero pressure, some of which may really be disordered, or stable only at another pressure or temperature. The main method is r²SCAN. Every method takes the main one's 0 K lattice. The transport is semiclassical, and the scattering isn't calculated: all states are assumed to have equal times. The mean is a third of the Hall tensor's trace, and is negative for electrons. Our Hall coefficients missed their lab check, which was fixed beforehand for equal paths. In 15 nonmagnetic compounds at room temperature, two of them silicides and none an aluminide, the main method's differed from the measured ones by a median 59%, with one sign wrong, and 5 of 14 elements' signs were wrong too. For equal times the compounds' differed by 57%, with no sign wrong. With the phonons' own scattering they differed by 39%, with no sign wrong, in the 14 that gave a value. Most of the measurements are of films or were read off figures, and three doubtful ones were left out. Other studies of three of our worst misses, which we looked for only afterwards, differ from those used by up to tenfold and lie nearer to ours, so these figures may overstate our errors up to twofold."], "members": [{"member": "LaCoSi3 (I4mm)", "note": "In r²SCAN its bands' parts of the mean Hall coefficient for equal paths nearly cancel, so unequal scattering could change even its sign.", "r²SCAN": 0.777, "PBEsol": 1.14, "LAK": 0.566, "HSE06": 0.027, "r²SCAN with spin–orbit coupling": 0.727}, {"member": "LaRuSi3 (I4mm)", "note": "In r²SCAN its bands' parts of the mean Hall coefficient for equal paths nearly cancel, so unequal scattering could change even its sign.", "r²SCAN": 1.29, "PBEsol": 1.35, "LAK": 1.31, "HSE06": 1.18, "r²SCAN with spin–orbit coupling": 1.36}, {"member": "LaRhSi3 (I4mm)", "note": "In r²SCAN its bands' parts of the mean Hall coefficient for equal paths nearly cancel, so unequal scattering could change even its sign.", "r²SCAN": 2.27, "PBEsol": 2.37, "LAK": 2.23, "HSE06": 2.08, "r²SCAN with spin–orbit coupling": 2.08}, {"member": "LaOsSi3 (I4mm)", "r²SCAN": 2.46, "PBEsol": 2.63, "LAK": 2.47, "HSE06": 2.18, "r²SCAN with spin–orbit coupling": 2.46}, {"member": "LaIrSi3 (I4mm)", "note": "In r²SCAN its bands' parts of the mean Hall coefficient for equal paths nearly cancel, so unequal scattering could change even its sign.", "r²SCAN": 1.92, "PBEsol": 1.63, "LAK": 1.86, "HSE06": 1.58, "r²SCAN with spin–orbit coupling": 0.35}], "agreement": {"margin": 0.05, "all methods": {"on_each_member's_sign": {"agree": 4, "disagree": 0, "too_close_to_tell": 1}, "on_each_pair's_order": {"agree": 8, "disagree": 2}}, "PBEsol against r²SCAN": {"on_each_member's_sign": {"agree": 5, "disagree": 0}, "on_each_pair's_order": {"agree": 10, "disagree": 0}, "mean_difference": 0.0806, "mean_absolute_difference_as_percent_of_the_mean_size": 11.3, "mean_absolute_difference_in_changes_between_members_as_percent_of_their_mean_size": 32.6}, "LAK against r²SCAN": {"on_each_member's_sign": {"agree": 5, "disagree": 0}, "on_each_pair's_order": {"agree": 10, "disagree": 0}, "mean_difference": -0.0562, "mean_absolute_difference_as_percent_of_the_mean_size": 3.9, "mean_absolute_difference_in_changes_between_members_as_percent_of_their_mean_size": 12.2}, "HSE06 against r²SCAN": {"on_each_member's_sign": {"agree": 4, "disagree": 0, "too_close_to_tell": 1}, "on_each_pair's_order": {"agree": 10, "disagree": 0}, "mean_difference": -0.334, "mean_absolute_difference_as_percent_of_the_mean_size": 19.2, "mean_absolute_difference_in_changes_between_members_as_percent_of_their_mean_size": 32.9}, "r²SCAN with spin–orbit coupling against r²SCAN": {"on_each_member's_sign": {"agree": 5, "disagree": 0}, "on_each_pair's_order": {"agree": 8, "disagree": 2}, "mean_difference": -0.348, "mean_absolute_difference_as_percent_of_the_mean_size": 21.6, "mean_absolute_difference_in_changes_between_members_as_percent_of_their_mean_size": 79.8}}}, {"quantity": "the transverse magnetoresistance at 295 K, in 10 T and for a path of 10 nm, in %", "methods_and_checks": ["Plane-wave PAW DFT, on perfect crystals at zero pressure, some of which may really be disordered, or stable only at another pressure or temperature. The main method is r²SCAN. Every method takes the main one's 0 K lattice. The transport is semiclassical, and the scattering isn't calculated: all states are assumed to have equal paths. It's a mean over three axes at right angles, and has no lab check."], "members": [{"member": "LaCoSi3 (I4mm)", "r²SCAN": 0.78, "PBEsol": 0.94, "LAK": 0.73, "HSE06": 0.71, "r²SCAN with spin–orbit coupling": 0.76}, {"member": "LaRuSi3 (I4mm)", "r²SCAN": 0.53, "PBEsol": 0.55, "LAK": 0.52, "HSE06": 0.51, "r²SCAN with spin–orbit coupling": 0.53}, {"member": "LaRhSi3 (I4mm)", "r²SCAN": 0.81, "PBEsol": 0.95, "LAK": 0.79, "HSE06": 0.78, "r²SCAN with spin–orbit coupling": 0.84}, {"member": "LaOsSi3 (I4mm)", "r²SCAN": 0.6, "PBEsol": 0.62, "LAK": 0.61, "HSE06": 0.58, "r²SCAN with spin–orbit coupling": 0.63}, {"member": "LaIrSi3 (I4mm)", "r²SCAN": 0.81, "PBEsol": 0.93, "LAK": 0.79, "HSE06": 0.81, "r²SCAN with spin–orbit coupling": 0.79}], "agreement": {"margin": 0.01, "all methods": {"on_each_member's_sign": {"agree": 5, "disagree": 0}, "on_each_pair's_order": {"agree": 7, "disagree": 1, "too_close_to_tell": 2}}, "PBEsol against r²SCAN": {"on_each_member's_sign": {"agree": 5, "disagree": 0}, "on_each_pair's_order": {"agree": 7, "disagree": 0, "too_close_to_tell": 3}, "mean_difference": 0.092, "mean_absolute_difference_as_percent_of_the_mean_size": 13.0, "mean_absolute_difference_in_changes_between_members_as_percent_of_their_mean_size": 51.9}, "LAK against r²SCAN": {"on_each_member's_sign": {"agree": 5, "disagree": 0}, "on_each_pair's_order": {"agree": 9, "disagree": 0, "too_close_to_tell": 1}, "mean_difference": -0.018, "mean_absolute_difference_as_percent_of_the_mean_size": 3.1, "mean_absolute_difference_in_changes_between_members_as_percent_of_their_mean_size": 16.9}, "HSE06 against r²SCAN": {"on_each_member's_sign": {"agree": 5, "disagree": 0}, "on_each_pair's_order": {"agree": 9, "disagree": 0, "too_close_to_tell": 1}, "mean_difference": -0.028, "mean_absolute_difference_as_percent_of_the_mean_size": 4.0, "mean_absolute_difference_in_changes_between_members_as_percent_of_their_mean_size": 19.5}, "r²SCAN with spin–orbit coupling against r²SCAN": {"on_each_member's_sign": {"agree": 5, "disagree": 0}, "on_each_pair's_order": {"agree": 9, "disagree": 0, "too_close_to_tell": 1}, "mean_difference": 0.004, "mean_absolute_difference_as_percent_of_the_mean_size": 2.8, "mean_absolute_difference_in_changes_between_members_as_percent_of_their_mean_size": 19.5}}}]}